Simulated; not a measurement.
{"formula": "ZrSiO4", "space_group": "I4_1/amd", "property": "point defect", "of": {"defect": "Zr on Si's site"}, "method": {"name": "HSE06 supercell at one k-point, with the atoms relaxed from where r²SCAN left them after a search in PBEsol, and corrected for its size, with r²SCAN's changes of energy in a larger supercell of 252 atoms", "program": "VASP 6.6.1, with our DFT code for the band gap and the permittivities, and pydefect 0.10.1 for the correction", "known_error": "This sort of defect wasn't checked systematically, but donors' levels deeper than 0.1 eV were 0.3 eV from measured ones on average, and anion vacancies' 0.5 eV; those tests had no larger supercell and no relaxation in the hybrid."}, "notes": ["Charges from +4 to −2 were calculated, in a supercell of 96 atoms whose images lie 11.1 Å apart. There, at one mean-value k-point, away from Γ, VASP relaxed 27 defect structures with PBEsol, and then, with r²SCAN, the best at each charge that the defect held. A relaxation stops, often at its first step in the second functional, once it is predicted to gain under 4 meV more in the first or 8 meV in the second, and that gain is counted. One that runs out of steps may have up to 50 meV left. The size correction (after Kumagai and Oba) uses a static permittivity of 11.9 to 12.6 by axis.", "Where Zr has a partly filled d or f shell, its levels are less sure, since its starting structures and spins are r²SCAN's, and a hybrid too can misplace such a shell.", "An electron that might trap itself beside it wasn't sought. Only the nearest neighbours are listed, so longer bonds may be left out.", "The remaining notes are on the crystal's structure and ground state.", "The gap in r²SCAN is typically 20 to 30% too narrow, by our tests."], "caution": "Some of these results are doubtful; see the notes after them.", "structure": {"origin_choice": 2, "cell": {"a": 6.624, "c": 5.989}, "sites": [["Zr", "4a", 0, 0.75, 0.125], ["Si", "4b", 0, 0.25, 0.375], ["O", "16h", 0, 0.066, 0.1959]], "relaxed_in": "r²SCAN", "starting_structure": "a measured one from the Crystallography Open Database"}, "values": {"host_band_gap_eV": 6.45, "stable_charges": null, "transition_levels": [{"charges": "+3/0", "above_valence_band_eV": null, "below_conduction_band_eV": null}]}, "ground_state": {"method": "r²SCAN", "program": "our DFT code", "energy_above_hull_meV_per_atom": 0, "magnetic_order": "none"}, "notes_on_the_results": {"notes": ["VASP then relaxed the perfect cell and six of the defect's structures in HSE06, on the same lattice. The perfect cell's atoms moved by up to 0.01 Å, which gained 0.01 eV, and the defect's structures were given the same moves beforehand. The valence-band top is the perfect cell's highest level, moved by r²SCAN's step from its k-point to the true top, and the gap of 6.4 eV is HSE06's by our DFT code.", "The study in r²SCAN has these doubts. The closed shell at a charge of +2 came out unstable beside a stable open one, from whose structure it wasn't started. So a lower form or spin of it may have been missed, and its energy and levels aren't settled. The hybrid started only from its structures, so a level beside a charge of +2 isn't settled here either.", "A charge of −2 isn't counted, since its last carriers are probably the band's own, which only so small a cell holds near the defect.", "With r²SCAN, VASP also relaxed the states that are stable or nearly so in a larger supercell, of 252 atoms whose images lie 14.5 Å apart, and corrected them likewise. That changed their energies by +0.04 eV at +4, −0.04 eV at +3, −0.05 eV at +2 and −0.05 eV at 0. HSE06 wasn't run in that cell, and its energies at those charges are given the same changes.", "As the Fermi level rises through the gap, the defect's charge seems to go from +3 to 0, then −2. (+3/0) isn't settled, and came out 0.81 eV above the valence-band top and 5.64 eV below the conduction-band bottom. It takes more than one electron at once (negative U), and there the charge +2 lies 0.54 eV higher and +1 lies 0.97 eV higher. (0/−2) isn't settled: at a charge of −1, its hole might trap itself in so polar a crystal, and no distortion that would trap it was calculated. Whatever that state's energy, the charges 0 and −2 cross 6.39 eV above the valence-band top and 0.05 eV below the conduction-band bottom. The charge of 0 may not be stable at all, since the state at a charge of −1 may lie lower.", "Counting from the valence-band top, the study from r²SCAN's energies, in the same gap, has (+3/0) at 0.78 eV. Not all of that study's levels are settled.", "At a charge of 0, it has 4 O at 1.89 Å, where Si had 4 O at 1.62 Å. At a charge of −2, it has 4 O at 1.93 to 2.01 Å, where Si had 4 O at 1.62 Å, and lies 0.3 Å off the site, and one O atom has moved 0.9 Å away from the defect's site. At a charge of +3, with one unpaired electron and 92% of the atoms' spin on two O, it has 6 O at 1.92 to 2.32 Å, where Si had 4 O at 1.62 Å (of which 1 O is now 2.74 Å away), and lies 1.4 Å off the site, and one O atom has moved 1.2 Å off its site.", "At a charge of +4 it can rearrange, but the best such structure that was found misses being stable by 0.39 eV where it comes nearest: it has 5 O at 1.88 to 2.16 Å, where Si had 4 O at 1.62 Å (of which 2 O are now 2.32 to 2.90 Å away), and lies 1.6 Å off the site, and one O atom has moved 1.5 Å off its site.", "The defect's own relaxation in HSE06 gained 0.10 eV at +4, 0.06 eV at +3, 0.04 eV at +2, 0.02 eV at +1, 0.00 eV at 0 and 0.55 eV at −2.", "HSE06 often makes so wide a gap too narrow, by a few tenths of an eV or, in the widest, by over 2 eV, so levels may lie further from one edge or both than is given, and one just inside the true gap may be missed."]}, "run_times": {"this_property": ["Our DFT code, r²SCAN single point (12 atoms, 4×4×4 k-mesh): 5 s on 4 vCPUs (AMD EPYC).", "Our DFT code, HSE06 single point with band energies (12 atoms, 45 k-points, bands at 5 k-points): 21 s on 16 vCPUs (AMD EPYC).", "Our DFT code, r²SCAN single point with band energies (12 atoms, 192 k-points, bands at 4 k-points): 8 s on 4 vCPUs (AMD EPYC).", "Our DFT code, r²SCAN DFPT Γ-point phonons, permittivity and Born charges with their ground state (12 atoms, 4×4×4 k-mesh, further k-points of its own for the field's response): 8 s on 16 vCPUs (AMD EPYC).", "pydefect, finite-size charge corrections, 41 runs: 2 to 4 s each on 4 vCPUs, summing to 95 s.", "Its runs, timed or not, include those on the perfect crystal, and the semilocal search for the defect's structures."]}}